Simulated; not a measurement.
{"formula": "PtAs2", "space_group": "Pa-3", "property": "Seebeck coefficient against doping and temperature", "of": {"carriers": "holes"}, "method": {"name": "Boltzmann equation at a constant relaxation time, on HSE06's bands with spin–orbit coupling, as our own script fitted them to its levels and r²SCAN's", "program": "The DFT code and BoltzTraP2 26.3.1", "known_error": "In our tests on 16 doped crystals with gaps under 1 eV in r²SCAN, it missed 66 measured coefficients by 20 μV/K in the median, and nine in ten by under 70."}, "notes": ["BoltzTraP2 interpolated the bands from 343 k-points that symmetry leaves distinct, and misses further points near the edges by about 1 meV.", "Each mass is that of one parabolic band with as many holes and the same conductivity or Seebeck coefficient. Those are of the holes alone, and count the undoped crystal's own among them.", "While one sign of carrier conducts, the coefficient depends on how the relaxation time changes with energy, and not on its length. The second set of values has scattering in proportion to the density of states, which in doped crystals missed measurements by more, nearly always falling short, and sometimes had the wrong sign.", "The highest power factor is sought among the dopings of 10¹⁷ to 10²¹ per cm³ that give the coefficient the carriers' own sign, and leave the Fermi level within 0.5 eV of the gap.", "Doping only moves the Fermi level in the static crystal's bands, which is crude at 10²¹ per cm³. Phonon drag and polarons are left out, and whether the crystal can be so doped or so heated isn't calculated."], "caution": "Some of these results are doubtful; see the notes after them.", "structure": {"cell": {"a": 6.009}, "sites": [["Pt", "4a", 0, 0, 0], ["As", "8c", 0.384, 0.384, 0.384]], "relaxed_in": "r²SCAN", "starting_structure": "a measured one from the Crystallography Open Database"}, "values": {"net_doping_per_cm3": [1e+18, 1e+19, 1e+20, 1e+21], "seebeck_coefficient_microvolt_per_K": {"300 K": [519, 323, 143, 48], "600 K": [601, 417, 227, 89], "900 K": [170, 448, 284, 121]}, "seebeck_coefficient_with_scattering_by_density_of_states_microvolt_per_K": {"300 K": [466, 272, 101, 0], "600 K": [475, 355, 166, 20], "900 K": [-239, 274, 211, 49]}, "conductivity_over_relaxation_time_1e18_per_ohm_m_s": {"300 K": [0.13, 1.3, 13, 100], "600 K": [0.12, 1.2, 12, 93], "900 K": [0.35, 1.1, 10, 84]}, "undoped_seebeck_coefficient_microvolt_per_K": {"600 K": -29, "900 K": 6}, "undoped_seebeck_coefficient_with_scattering_by_density_of_states_microvolt_per_K": {"600 K": -461, "900 K": -300}, "undoped_conductivity_over_relaxation_time_1e18_per_ohm_m_s": {"600 K": 0.023, "900 K": 0.34}, "undoped_carriers_of_each_sign_per_cm3": {"600 K": 8.3e+16, "900 K": 1.4e+18}, "fermi_level_below_the_valence_band_top_eV": {"300 K": [-0.09, -0.03, 0.05, 0.25], "600 K": [-0.24, -0.12, 0.01, 0.23], "900 K": [-0.36, -0.24, -0.05, 0.2]}, "conductivity_mass_in_electron_masses": {"300 K": [0.21, 0.21, 0.22, 0.28], "600 K": [0.23, 0.23, 0.24, 0.3], "900 K": [0.27, 0.27, 0.27, 0.34]}, "seebeck_mass_in_electron_masses": {"300 K": [1.2, 1.2, 1.2, 1.6], "600 K": [1.3, 1.3, 1.3, 1.6], "900 K": [1.4, 1.4, 1.4, 1.5]}, "highest_power_factor_over_relaxation_time_1e10_W_per_m_K2_s": {"300 K": 26, "600 K": 76, "900 K": 130}, "doping_at_that_power_factor_per_cm3": {"300 K": 1e+20, "600 K": 5e+20, "900 K": 6e+20}, "seebeck_coefficient_at_that_power_factor_microvolt_per_K": {"300 K": 138, "600 K": 116, "900 K": 149}, "gap_of_these_bands_eV": 0.64}, "ground_state": {"method": "r²SCAN", "program": "dft", "energy_above_hull_meV_per_atom": 0, "magnetic_order": "none"}, "notes_on_the_results": {"notes": ["The bands are r²SCAN's, corrected by a fit to HSE06's own levels at 34 k-points. Near the edges the fit misses a point that is left out of it by about 4 meV, on average.", "The bands have a gap of 0.64 eV, against a gap of 0.39 eV in r²SCAN with spin–orbit coupling.", "Within 0.3 eV of their top, the valence bands have maxima at a point near k = (0.37, 0, 0.35) (12 valleys) and at a point near k = (0.27, 0, 0) (6 valleys, 0.24 eV lower). Here k is in the reciprocal axes of the conventional cell. Valleys with a barrier of under 15 meV between them count as one.", "The undoped crystal's own electrons and holes change the coefficient by 10 μV/K or more up to 10¹⁸ per cm³ at 600 K and up to 10¹⁹ at 900 K, and the second set's often at heavier doping and lower temperature too. Those values hang on the gap, and on giving electrons and holes the same relaxation time.", "The undoped values hang on the gap, and the coefficient above all on the assumption that electrons and holes have the same relaxation time. At 900 K the two sets disagree even in its sign, so the bands alone don't settle it. At 600 K they hold only for a perfect crystal, since a real one's defects can outnumber so few carriers. At 300 K the gap is too wide for the sums to give them.", "The remaining notes are on the crystal's structure and ground state.", "In r²SCAN, a gap as narrow as this crystal's is often half the real one, or less."]}, "run_times": {"this_property": ["r²SCAN+SOC single point with band energies, 9 runs (12 atoms, 5×5×5 k-mesh): from 8 s (bands at 22 k-points) to 30 s (bands at 21 k-points) on 16 vCPUs, summing to 3.0 min.", "Gaussian-process model of a hybrid's correction to the bands, 3 runs: 2 to 3 s each on 4 vCPUs (Intel Xeon), summing to 7 s.", "HSE06+SOC single point with band energies, 5 runs (12 atoms, 3×3×3 k-mesh, bands at 6 k-points, light settings): 51 s to 2.9 min each on 32 vCPUs, summing to 9.0 min.", "BoltzTraP2, band interpolation and Boltzmann transport (12 atoms, 9 bands, 343 irreducible k-points): 18 s on 4 vCPUs (Intel Xeon).", "BoltzTraP2, band interpolation and search for valleys (12 atoms, 9 bands, 343 irreducible k-points): 14 s on 4 vCPUs (Intel Xeon).", "Together these used 5.6 vCPU-hours."]}}